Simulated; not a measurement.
{"formula": "Sr2SnSe5", "space_group": "P2_12_12", "property": "relaxed structure and ground state", "method": {"name": "PBE", "program": "VASP 6.6.1", "in_general": "The crystal is relaxed with density functional theory in VASP, a plane-wave PAW code, using PBE, a GGA functional, with spin. DFT starts from a learned potential's guess (PET-MAD or PET-OMat) where that lies near the starting structure, and from the starting structure too where the guess goes far. A few collinear magnetic orders are tried wherever a moment survives, and the relaxation keeps the starting symmetry unless such an order lowers it. All this is at 0 K, for perfectly ordered crystals, without zero-point energy, spin–orbit coupling, a Hubbard U or long-range dispersion forces. VASP gives the energies, forces and stresses, and our own optimiser moves the atoms and the cell, with the stress corrected for the finite cutoff."}, "values": {"volume_Å3_per_atom": 28.08, "density_g_per_cm3": 5.09, "formation_energy_eV_per_atom": -1.177, "band_gap_eV": 0.93, "least_direct_gap_eV": 0.98, "magnetic_order": "none"}, "structure": {"cell": {"a": 12.239, "b": 16.797, "c": 8.741}, "sites": [["Sr", "4c", 0.115, 0.1793, 0.2563], ["Sr", "4c", 0.1183, 0.1801, 0.7589], ["Sr", "4c", 0.2455, 0.432, 0.2417], ["Sr", "4c", 0.2478, 0.4307, 0.7398], ["Sn", "4c", 0.0522, 0.6042, 0.5091], ["Sn", "4c", 0.091, 0.6743, 0.9836], ["Se", "2a", 0, 0, 0.3474], ["Se", "2a", 0, 0, 0.8409], ["Se", "2b", 0, 0.5, 0.2822], ["Se", "2b", 0, 0.5, 0.7284], ["Se", "4c", 0.0577, 0.89, 0.5127], ["Se", "4c", 0.0621, 0.8915, 0.013], ["Se", "4c", 0.1203, 0.3258, 0.9947], ["Se", "4c", 0.1323, 0.3192, 0.4944], ["Se", "4c", 0.1266, 0.7372, 0.7158], ["Se", "4c", 0.1322, 0.753, 0.2277], ["Se", "4c", 0.2413, 0.0738, 0.5141], ["Se", "4c", 0.2471, 0.5715, 0.987]], "relaxed_in": "PBE", "starting_structure": "a measured one from the Crystallography Open Database", "before_relaxation": {"space_group": "P2_12_12", "cell": {"a": 12.057, "b": 16.583, "c": 8.639}, "sites": [["Sr", "4c", 0.1148, 0.1787, 0.2545], ["Sr", "4c", 0.1172, 0.1793, 0.7584], ["Sr", "4c", 0.2457, 0.4294, 0.2415], ["Sr", "4c", 0.247, 0.4291, 0.7404], ["Sn", "4c", 0.053, 0.6034, 0.5], ["Sn", "4c", 0.0927, 0.674, 0.9855], ["Se", "2a", 0, 0, 0.3489], ["Se", "2a", 0, 0, 0.8433], ["Se", "2b", 0, 0.5, 0.273], ["Se", "2b", 0, 0.5, 0.7204], ["Se", "4c", 0.0579, 0.8914, 0.5117], ["Se", "4c", 0.061, 0.8933, 0.0115], ["Se", "4c", 0.1179, 0.3254, 0.9945], ["Se", "4c", 0.1279, 0.3186, 0.495], ["Se", "4c", 0.1309, 0.7389, 0.723], ["Se", "4c", 0.1333, 0.7482, 0.2344], ["Se", "4c", 0.2424, 0.0731, 0.5132], ["Se", "4c", 0.2454, 0.5698, 0.9876]]}}, "measured": ["Measured at an unlisted temperature: a = 12.057 Å, b = 16.583 Å and c = 8.639 Å (Assoud et al., Chemistry of Materials, 2004; COD 4000404). The relaxed volume is 4.0% larger. In the measured cell, the relaxed fractional coordinates put every atom within 0.10 Å of its measured place."], "notes_on_the_results": {"notes": ["Relaxed Sr₂SnSe₅: space group P2_12_12, 64 atoms in the primitive cell, 28.08 Å³ per atom, 5.09 g/cm³", "Neighbours: Sr1, Sr2 and Sr3 have 9 Se at 3.15 to 3.65 Å. Sr4 has 9 Se at 3.18 to 3.39 Å. Sn1 has 5 Se at 2.59 to 3.01 Å. Sn2 has 4 Se at 2.56 to 2.60 Å [SnSe₄, with angles of 99 to 138°]. Se1 and Se2 have 2 Se at 2.45 to 2.48 Å (105 to 108° apart) and 4 Sr at 3.39 to 3.43 Å. Se3 and Se4 have 2 Sn at 2.67 to 2.72 Å (86 to 88° apart) and 2 Sr at 3.23 to 3.25 Å. Se5 and Se6 have 1 Se at 2.45 to 2.48 Å and 4 Sr at 3.24 to 3.36 Å. Se7, Se8, Se11 and Se12 have 1 Sn at 2.58 to 2.60 Å and 4 Sr at 3.15 to 3.36 Å. Se9 has 2 Sn at 2.60 and 3.01 Å (101° apart) and 3 Sr (2 at 3.32 and 1 at 3.65 Å). Se10 has 1 Sn at 2.56 Å and 3 Sr (1 at 3.24, 1 at 3.29 and 1 at 3.34 Å). The shortest Sn–Sn distance is 3.73 Å.", "Formation energy: −1.177 eV per atom, from fcc Sr (space group Fm-3m), grey Sn (space group Fd-3m) and trigonal Se (space group P3_121).", "Magnetism: no moments survive from a start with parallel spins.", "Band gap (PBE): 0.93 eV, indirect, from the zone-boundary point k = (0, 0, 0.5) to Γ. The least direct gap is 0.98 eV, at Γ. Here k is in the reciprocal axes of the conventional cell."]}, "run_times": {"this_calculation": ["The learned potential PET-MAD, first guess at the structure, which DFT may not use (64 atoms): 13 s on 4 vCPUs (AMD EPYC).", "VASP, PBE single point, 2 runs (64 atoms): 16 min (4 k-points, spin-polarised, light settings) and 23 min (12 k-points) on 32 vCPUs (AMD EPYC).", "The learned potential PET-OMat, finite-difference Hessian to precondition DFT's relaxation, 2 runs (64 atoms): 15 to 16 s each on 4 vCPUs (Intel Xeon).", "VASP, PBE relaxation, 2 runs (64 atoms): 32 min (4 k-points, 4 steps) and 45 min (8 k-points, 3 steps) on 32 vCPUs (AMD EPYC).", "VASP, PBE single point with band energies (64 atoms, 12 k-points, bands at 86 k-points): 3.0 h on 32 vCPUs (AMD EPYC).", "Together these used 159 vCPU-hours."]}}